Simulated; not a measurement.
{"formula": "Ba2MnO3", "space_group": "C2/c", "property": "surface energy and band edges", "of": {"face": "(1 0 -1)", "termination": "BaMn, with BaO2 at 0.38 Å beneath it as cut"}, "method": {"name": "r²SCAN+U (U = 1.7 eV on Mn) on a slab, with HSE06 for the band edges that are marked so", "program": "dft", "known_error": "Magnets with a gap are untested, and on ten faces of other crystals ionisation energies were on average 0.8 eV too low in r²SCAN and 0.4 eV off in HSE06, and up to 1.7 and 1.1 too low. No slab in those tests had a U."}, "notes": ["The slab was started in the crystal's magnetic order, and no other was tried at the face.", "The band edges are the crystal's own, and leave out the face's states in the gap.", "The moments are sizes, for each element's outermost atoms, however deep those lie. Each is within a sphere whose radius is about 0.4 of its atom's shortest bond, so a change in that bond at the face changes the value by that alone.", "The cut breaks 15.2 Ba–O (2.67 to 3.22 Å) and 2.5 Mn–O (2.02 Å) bonds per nm², for the two new faces together.", "With a U, the d or f electrons at a face may have several states, and no other was sought.", "The slab is bare and stoichiometric. A learned potential (PET-OMat) chose its cut and starting positions, from which r²SCAN+U relaxed it, with its middle held. A reconstruction may have been missed.", "The remaining notes are on the crystal's structure and ground state.", "A measured crystal that otherwise matches it is reported with a distortion to a lower symmetry, which the calculated one lacks.", "In our tests on oxides of divalent Mn or Ni, the gap in r²SCAN with a U was mostly too narrow, by up to 1.8 eV.", "r²SCAN+U can choose the wrong magnetic order, or give one to a crystal that really has none."], "caution": "Some of these results are doubtful; see the notes after them.", "values": {"surface_energy_J_per_m2": 0.63, "ionisation_energy_eV": 2.76, "electron_affinity_eV": 0.02, "ionisation_energy_hse06_eV": 3.21, "electron_affinity_hse06_eV": -0.27, "gap_at_face_eV": 1.94, "empty_surface_states_below_conduction_bottom_eV": 0.8, "tensile_surface_stress_averaged_over_directions_N_per_m": 0.8, "outer_atoms_move_out_from_slab_middle_A": {"Ba": -0.29, "Mn": -0.23}, "moment_within_spheres_of_topmost_atoms_μB": {"Mn": 3.74}, "their_moment_within_spheres_in_the_crystal_μB": {"Mn": 3.85}}, "structure": {"cell": {"a": 5.825, "b": 11.6, "c": 12.696, "beta": 93.76}, "sites": [["Ba", "8f", 0.2292, 0.2056, 0.3498], ["Ba", "8f", 0.2353, 0.1052, 0.9262], ["Mn", "8f", 0.2156, 0.4967, 0.8323], ["O", "4e", 0, 0.005, 0.25], ["O", "4e", 0, 0.3929, 0.25], ["O", "8f", 0.1842, 0.3268, 0.8683], ["O", "8f", 0.2276, 0.0979, 0.5357]], "relaxed_in": "r²SCAN+U (U = 1.7 eV on Mn)", "starting_structure": "a measured one from the Crystallography Open Database", "slab": {"atoms": 144, "thickness_A": 16.3, "surface_cell": {"a": 11.6, "b": 13.62, "gamma": 90.0}}}, "ground_state": {"method": "r²SCAN+U", "program": "dft", "energy_above_hull_meV_per_atom": 0, "magnetic_order": "antiferromagnetic"}, "notes_on_the_results": {"notes": ["The lowest of the face's empty states lies only 0.82 eV under the vacuum level, and so may reach well outside the face.", "The remaining notes are on the crystal's structure and ground state.", "The crystal's relaxation began in space group Cc with 24 atoms in the primitive cell, and ended within 0.03 Å of the higher symmetry of space group C2/c."]}, "run_times": {"this_property": ["The learned potential PET-OMat, first guess at the structure, which DFT may not use (24 atoms): 9 s on 4 vCPUs (Intel Xeon).", "The learned potential PET-OMat, screening and relaxations of candidate slabs, 4 runs: from 74 s (at most 96 atoms, 1 face) to 11 min (at most 96 atoms, 16 faces) on 16 vCPUs (AMD EPYC), summing to 18 min.", "r²SCAN+U relaxation in a fixed cell, 8 runs (spin-polarised, cell with vacuum): from 34 s (24 atoms, 9 k-points, 6 steps) to 6.7 min (144 atoms, 4 k-points, 6 steps) on 16 vCPUs (AMD EPYC), summing to 19 min.", "r²SCAN+U single point, 15 runs (spin-polarised): from 15 s (24 atoms, 6 k-points, cell with vacuum) to 4.1 min (144 atoms, 4 k-points, cell with vacuum) on 16 vCPUs (AMD EPYC), summing to 15 min.", "r²SCAN+U single point with band energies, 5 runs (spin-polarised): from 18 s (24 atoms, 24 k-points, bands at 1 k-point) to 13 min (144 atoms, 4 k-points, bands at 12 k-points, cell with vacuum) on 16 vCPUs (AMD EPYC), summing to 26 min.", "HSE06 single point with band energies (24 atoms, 24 k-points, bands at 1 k-point, spin-polarised): 1.7 min on 16 vCPUs (AMD EPYC).", "HSE06 single point, 4 runs (spin-polarised, cell with vacuum): from 70 s (24 atoms, 6 k-points) to 5.5 min (96 atoms, 2 k-points) on 16 vCPUs (AMD EPYC), summing to 11 min.", "Together these used 24 vCPU-hours.", "These runs were for 4 cuts of its faces together."]}}